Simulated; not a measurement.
{"formula": "RbRuTeO6", "space_group": "P312", "property": "magnetic ground state among collinear orders", "method": {"name": "r²SCAN", "program": "dft", "known_error": "On insulators without a U in our tests, it told rightly whether a magnet has a net moment or is an antiferromagnet in 124 of 135, missed measured ordered moments by 0.4 μB on average, and gave an order to 9 of 22 that really have none. Its competing phases and elements may have used any of our builds. Put on one zero, their energies agreed within 0.13 meV per atom in nine of ten, but about one magnetic run in fifty ended in another state."}, "notes": ["The moments are spins alone, and a site's is that within a sphere whose radius is about 0.4 of its atom's shortest bond. That holds only a third to three quarters of a 4d or 5d ion's spin.", "The values with spin–orbit coupling rest on a further run, with no atom moved and the spins started along c. All the others leave it out.", "The magnetic orders were compared without spin–orbit coupling, which is strong on Ru, and can change which is lowest."], "caution": "Some of these results are doubtful; see the notes after them.", "values": {"magnetic_order": "antiferromagnetic", "kind_of_order_is_decided_in_this_method": true, "net_moment_μB_per_formula_unit": 0.0, "site_moments_μB": {"Ru": [1.53, -1.53], "O": [0.11, -0.11]}, "with_spin_orbit": {"sizes_of_spin_moments_μB": {"Ru": 1.52}}, "without_it_on_the_same_k_points": {"sizes_of_spin_moments_μB": {"Ru": 1.53}}, "list_of_orders": [{"order": "the ground state's order (spins opposed in 2/3 of the Ru–Ru pairs at 5.20 Å and none at 6.37 Å)", "energy_meV_per_magnetic_atom": -29}, {"order": "spins opposed in 2/3 of the Ru–Ru pairs at 5.20 Å and all at 6.37 Å", "energy_meV_per_magnetic_atom": -29}, {"order": "spins opposed in none of the Ru–Ru pairs at 5.20 Å and all at 6.37 Å", "energy_meV_per_magnetic_atom": -0.3}, {"order": "parallel spins", "energy_meV_per_magnetic_atom": 0}]}, "structure": {"cell": {"a": 5.197, "c": 6.371}, "sites": [["Rb", "1a", 0, 0, 0], ["Ru", "1d", "1/3", "2/3", 0.5], ["Te", "1f", "2/3", "1/3", 0.5], ["O", "6l", 0.3808, 0.0018, 0.6694]], "relaxed_in": "r²SCAN", "starting_structure": "a calculated one from the Alexandria database"}, "ground_state": {"method": "r²SCAN", "program": "dft", "energy_above_hull_meV_per_atom": 7}, "notes_on_the_results": {"notes": ["By their coarse meshes of k-points, the list's energies can be several meV off.", "Spins are opposed in 2/3 of the Ru–Ru pairs at 5.20 Å and in none at 6.37 Å. The spins form alternating (100) layers, 4.5 Å apart.", "This is the lowest state found from five collinear starts. The list's distances and energies, per Ru, are from rougher runs with fewer k-points, on the structure relaxed from parallel spins. With the two compared states relaxed and with the full k-points, this state lies 30 meV per Ru below parallel spins. The list leaves out the state without moments, which lies at +839.", "By our own fit to the orders' energies, the Ru–Ru pairs at 5.20 Å favour opposed spins, yet this order has 1/3 of them parallel. So a non-collinear order, which this search leaves out, is likely to be lower.", "Without a U, the gap in r²SCAN of a compound with moments on an open d shell can be several times too narrow."]}}